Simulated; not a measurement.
{"material": "amorphous WO₃", "defect": "Ti in place of W", "method": "These results are calculated by density functional theory, in the hybrid HSE06 unless a key names another functional. The film is modelled by 6 periodic cells, with no surface, which were chosen from 7 for a low energy and a wide gap. First the learned potential PET-MAD-S 1.6 quenched them from the melt at about 70 K/ps, with springs to keep hot anions from pairing. r²SCAN then aged each by keeping whichever of over 100 local disturbances lowered it, and r²SCAN+rVV10 relaxed it to zero stress. Plain r²SCAN then relaxed its atoms once more. Each site is a random W atom of a cell. The film only relaxes about the defect, and isn't melted or annealed with it, so an impurity that was there during growth may be bonded otherwise. Our plane-wave PAW DFT code relaxed each charge at fixed volume and spin, first in r²SCAN (500 eV) from distorted starts and from the neighbouring charges' structures, and then in HSE06 (450 eV) from the best of those, at Γ. Spin–orbit coupling and zero-point motion are left out. Charged cells have Kumagai and Oba's correction, and vertical levels that of Gake et al., both in our own code, with the film's dielectric constants from perturbation theory in r²SCAN, at Γ in one to three of its cells.", "known_error": "In our tests, mostly on vacancies, H and main-group guests in oxides and nitrides, a site's thermodynamic level in HSE06 moved by 0.05 eV in VASP at the same structures (root mean square), by 0.2 in a cell four times as large, and by 0.2 with 60% more starts, which moved a mean of six sites by 0.1. Most hardly moved, and a few by 1 eV or more. Those starts moved HSE06's vertical levels by 0.4 eV, and formation energies in both HSE06 and r²SCAN by 0.2, apart from two sites in Si₃N₄. Where we compared them, HSE06's gaps of such cells lay from about 1.5 eV under measured ones (SiO₂ and AlN) to about 1 over (Nb₂O₅), so whether a level near an edge is in a real film's gap isn't settled.", "check_against_measurements": "In HSE06, eleven vertical levels in amorphous oxides were 0.9 eV from measured absorption, photoemission and detrapping energies (root mean square), which misses our bar of 0.6, though an absorption also has the attraction that these leave out. The error in a change was 1.2 eV, against 2.1 for predicting none. HSE06's thermodynamic levels in two silicate glasses failed against redox potentials in melts: under 80% of pairs were in order, and changes were worse than predicting none. A melt compensates each charge and these cells don't, and the errors follow the defect's charge, by about 1 eV for each unit.", "definitions": "A level is the Fermi level at which two relaxed charges are equal in energy, whatever barrier lies between them. A vertical level keeps the atoms of its first charge, and has no attraction between electron and hole. Each method's edges are its own highest filled and lowest empty levels of the same cell with nothing added. They can be tail states, and they and the film's own traps can lie on the miscoordinated atoms that a fast quench leaves. U is the level at which a charge gains an electron less that at which it loses one. It is given only at sites where every carrier is on or beside the defect, and the spin on the Ti changes in both steps with no bond between anions made or broken, so its mean needn't be the difference of the mean levels. A carrier counts as spread if under about half of it lies in a sphere of 15 atoms' volume. So small a cell can't hold a shallow, hydrogen-like state. A state with no unpaired electron is spin-restricted. Each method has its own state of each charge, which is the lowest that it found, except that one with a spread carrier has to be 0.7 eV lower to count, and one with a carrier trapped elsewhere 0.5 eV. Charges that weren't tried can be lower, as the film itself can trap further carriers. A bond is any contact within 0.45 Å of the covalent radii's sum that no third atom bridges at over 80°. Formation energies have the Fermi level at the method's own valence edge, and exchange atoms with ω-Ti and bcc W. They leave out what the glass itself gained, where undoing the defect shows a gain. If the Ti held all the change, its formal valence would be the charge plus 6. An atom's spin or share is that in its Voronoi cell.", "charges_tried": ["0", "−1", "−2", "−3", "−4"], "site": "5 of 6", "place_angstrom": [6.15, 7.06, 4.34], "bonds_of_the_W_that_was_there_in_r2scan": "O at 1.69, O at 1.85, O at 1.88, O at 1.98, O at 2.06, O at 2.37 Å", "the_host_cells_atoms_by_number_of_bonds_in_r2scan": {"O": {"1": 19, "2": 59, "3": 2, "4": 1}, "W": {"4": 2, "5": 11, "6": 14}}, "structure_before_relaxing_made_from_the_r2scan_host": {"lattice_angstrom": [[13.374, -1.443, -0.63], [-1.447, 11.248, -0.849], [-0.595, -0.816, 14.211]], "positions_angstrom": {"O1": [7.93, -0.95, 10.58], "O2": [1.66, 8.28, 4.82], "O3": [2.89, 4.2, 7.18], "O4": [11.06, 7.32, 10.98], "O5": [3.67, 4.47, -1.03], "O6": [5.8, 1.0, 13.65], "O7": [8.21, 0.71, 8.37], "O8": [-0.3, 8.32, -0.33], "O9": [2.09, 5.77, 5.51], "O10": [-0.54, 13.14, 4.36], "O11": [12.19, 4.43, -0.32], "O12": [3.42, 1.21, 6.12], "O13": [3.46, 5.69, 9.43], "O14": [5.84, 3.75, 13.63], "O15": [7.84, 7.04, 8.69], "O16": [6.9, 5.35, 4.56], "O17": [5.08, 8.54, 5.08], "O18": [1.64, 6.69, -0.65], "O19": [-0.4, 6.8, 5.9], "O20": [3.27, 6.13, 12.15], "O21": [5.88, 5.68, 10.24], "O22": [7.92, 1.1, 1.67], "O23": [0.51, 3.39, 12.7], "O24": [0.62, 9.84, 10.34], "O25": [-3.66, 6.85, 10.05], "O26": [6.2, 7.37, 2.68], "O27": [7.21, 4.53, 8.21], "O28": [2.78, 0.08, 9.19], "O29": [3.03, 1.44, 2.77], "O30": [1.18, 8.39, 12.4], "O31": [1.45, 4.8, 10.67], "O32": [3.33, 8.43, 0.15], "O33": [3.04, 2.9, 9.39], "O34": [4.44, 5.93, 4.45], "O35": [-1.07, 6.34, 11.54], "O36": [5.82, 9.74, 0.2], "O37": [1.35, 10.52, 0.43], "O38": [5.23, 7.59, 11.85], "O39": [3.17, 3.33, 4.43], "O40": [10.3, -0.29, 13.79], "O41": [6.89, 9.04, 7.17], "O42": [3.28, 7.71, 6.97], "O43": [6.28, 10.46, 12.46], "O44": [9.88, 5.69, 12.91], "O45": [1.31, 8.28, 1.88], "O46": [0.8, 8.83, 7.28], "O47": [7.24, 1.49, 10.84], "O48": [0.71, 10.76, 3.5], "O49": [3.08, -0.27, 13.44], "O50": [-1.12, 8.32, 9.1], "O51": [8.71, 9.03, 11.07], "O52": [9.65, 8.48, 6.99], "O53": [9.69, 0.83, 11.44], "O54": [10.35, 3.34, 11.51], "O55": [5.14, 7.86, 8.94], "O56": [5.92, 6.74, 6.68], "O57": [3.69, 9.47, 12.51], "O58": [5.3, 1.23, 9.15], "O59": [9.88, 8.29, 13.41], "O60": [4.44, -0.23, 11.14], "O61": [8.25, 2.56, 13.21], "O62": [5.25, 0.45, 1.33], "O63": [0.55, 3.44, 8.47], "O64": [4.39, 2.77, 0.71], "O65": [1.24, 6.07, 7.99], "O66": [1.91, 1.93, 0.27], "O67": [0.2, -0.36, 9.06], "O68": [4.63, 2.32, 11.52], "O69": [2.16, 1.4, 11.48], "O70": [-0.5, 0.79, 12.27], "O71": [8.54, 5.88, 6.47], "O72": [5.73, 7.0, 0.08], "O73": [8.07, 6.54, 11.33], "O74": [2.95, 8.22, 10.38], "O75": [3.34, 9.81, 3.1], "O76": [7.71, 7.84, 4.97], "O77": [8.01, 3.16, 5.9], "O78": [7.95, 3.98, 10.74], "O79": [5.28, 4.11, 6.17], "O80": [11.86, 4.17, 8.28], "O81": [4.6, 10.06, 7.61], "W82": [3.67, 4.66, 5.5], "W83": [8.65, 2.47, 11.57], "W84": [4.74, 2.51, 13.33], "W85": [8.14, 7.74, 6.88], "W86": [-2.12, 6.05, 13.2], "W87": [4.94, 8.34, 6.91], "W88": [11.49, 5.44, 9.33], "W89": [2.47, 1.43, 4.72], "W90": [1.18, 7.13, 6.41], "W91": [7.0, 0.33, 0.49], "W92": [0.9, 1.63, 12.73], "W93": [4.37, 6.98, 10.23], "W94": [9.6, 7.51, 11.92], "W95": [9.35, -0.67, 12.45], "W96": [2.31, 9.73, 11.35], "W97": [3.53, 1.15, 1.07], "W98": [1.75, 9.27, 3.33], "W99": [7.21, 4.58, 6.31], "W100": [3.75, 1.37, 10.01], "W101": [1.88, 4.44, 8.73], "W102": [7.6, 5.56, 9.77], "W103": [1.95, 4.88, 12.42], "W104": [5.0, 8.32, -0.67], "W105": [-0.01, 9.82, 8.62], "W106": [1.42, 8.78, -0.11], "W107": [7.07, 0.12, 9.47], "Ti108": [6.15, 7.06, 4.34]}}, "gap_in_hse06_ev": 3.59, "gap_in_r2scan_ev": 2.62, "levels": [{"charges": "0/−1", "above_valence_edge_in_hse06_ev": 2.42, "below_conduction_edge_in_hse06_ev": 1.17, "above_valence_edge_in_r2scan_ev": 1.41, "notes_on_hse06": ["Here the spin changes on the atoms beside the Ti, and hardly on the Ti itself."]}, {"charges": "−1/−2", "above_valence_edge_in_hse06_ev": 1.73, "below_conduction_edge_in_hse06_ev": 1.86, "above_valence_edge_in_r2scan_ev": 1.02, "notes_on_hse06": ["Here the spin changes on the atoms beside the Ti, and hardly on the Ti itself."]}, {"charges": "−2/−3", "above_valence_edge_in_hse06_ev": 3.15, "below_conduction_edge_in_hse06_ev": 0.44, "above_valence_edge_in_r2scan_ev": 2.45, "notes_on_hse06": ["Here a carrier lies mainly on the film's atoms beyond the defect's first neighbours at charge −3, in a trap that the film has anyway or that the defect made."]}, {"charges": "−3/−4", "above_valence_edge_in_hse06_ev": 3.59, "below_conduction_edge_in_hse06_ev": 0.0, "above_valence_edge_in_r2scan_ev": 2.89, "notes_on_hse06": ["Here a carrier lies mainly on the film's atoms beyond the defect's first neighbours at charge −3 and −4, in a trap that the film has anyway or that the defect made."]}, {"charges": "0/−2", "above_valence_edge_in_hse06_ev": 2.07, "below_conduction_edge_in_hse06_ev": 1.52, "above_valence_edge_in_r2scan_ev": 1.21}], "vertical_levels": [{"from_charge": "−1", "to_charge": "−2", "above_valence_edge_in_hse06_ev": 3.85, "below_conduction_edge_in_hse06_ev": -0.26, "notes_on_hse06": ["Here it lies within the conduction band."]}, {"from_charge": "−2", "to_charge": "−1", "above_valence_edge_in_hse06_ev": 0.2, "below_conduction_edge_in_hse06_ev": 3.39}], "states_in_hse06": [{"charge": "0", "unpaired_electrons": 0, "carriers": "on or beside the defect", "lowest_of_the_charges_tried_at_fermi_levels": "below 2.07 eV", "formation_energy_in_r2scan_ev": 1.06, "bonds_of_the_added_Ti": "O at 1.80, O at 1.87, O at 1.90, O at 1.93, O at 2.12, O at 2.12 Å", "new_bonds_between_anions": ["O17–O26 at 1.42 Å"], "other_minima": [{"uncorrected_energy_over_this_in_hse06_ev": 1.03, "unpaired_electrons": 2}], "unpaired_electrons_tried_in_either_method": [0, 2], "starts": {"HSE06": 4, "r²SCAN": 23}, "largest_force_ev_per_angstrom": 0.033, "relaxed_positions_of_atoms_that_moved_over_0.15_angstrom": {"O1": [7.61, -0.85, 10.41], "O2": [1.36, 8.13, 4.7], "O3": [3.36, 4.35, 7.41], "O4": [10.56, 8.39, 13.0], "O5": [3.41, 4.19, -0.98], "O6": [5.72, 1.06, 13.9], "O7": [8.41, 0.66, 8.26], "O9": [2.42, 5.71, 5.62], "O10": [-0.93, 13.04, 4.16], "O11": [12.05, 4.6, -0.26], "O12": [2.68, 0.75, 6.29], "O13": [3.95, 5.67, 9.79], "O14": [5.48, 3.82, 13.85], "O15": [8.35, 7.29, 8.09], "O16": [6.93, 5.13, 4.33], "O17": [5.17, 8.73, 4.71], "O19": [-0.14, 6.43, 6.14], "O20": [3.34, 5.89, 12.63], "O21": [6.52, 6.51, 9.99], "O22": [7.65, 1.1, 2.05], "O24": [0.77, 9.65, 10.3], "O25": [-3.42, 6.66, 9.43], "O26": [4.46, 7.84, 3.88], "O27": [7.38, 4.85, 7.95], "O29": [2.79, 1.32, 2.82], "O31": [1.65, 4.91, 10.71], "O33": [3.08, 2.9, 9.54], "O34": [4.47, 5.25, 4.1], "O35": [-1.28, 6.54, 11.53], "O36": [5.73, 9.79, 0.33], "O38": [5.21, 7.42, 11.95], "O39": [3.07, 2.96, 4.81], "O40": [10.43, 0.12, 14.12], "O41": [6.92, 8.92, 6.66], "O42": [3.34, 8.04, 6.51], "O43": [6.3, 10.73, 12.84], "O44": [9.76, 5.81, 13.0], "O47": [7.29, 1.82, 10.45], "O48": [0.25, 10.59, 3.37], "O50": [-0.86, 8.09, 9.06], "O51": [8.5, 9.33, 11.43], "O52": [9.74, 8.63, 5.89], "O53": [9.38, 1.04, 11.73], "O55": [5.07, 7.95, 8.5], "O56": [5.7, 6.67, 6.15], "O59": [7.9, 7.74, 13.56], "O61": [7.83, 3.09, 12.92], "O62": [5.08, 0.41, 1.44], "O63": [0.89, 3.65, 8.25], "O64": [4.21, 2.71, 0.85], "O65": [1.74, 6.26, 8.11], "O67": [0.2, -0.66, 9.11], "O68": [4.58, 2.23, 11.66], "O71": [8.69, 5.93, 6.03], "O72": [5.78, 7.16, 0.42], "O73": [9.08, 6.83, 10.67], "O74": [3.24, 8.24, 10.4], "O75": [2.94, 10.05, 3.27], "O76": [7.59, 7.68, 4.4], "O77": [8.27, 3.15, 5.77], "O78": [8.07, 4.35, 10.47], "O79": [5.51, 3.87, 6.09], "O80": [12.31, 3.82, 8.37], "O81": [4.72, 10.31, 7.2], "W82": [3.86, 4.39, 5.5], "W83": [8.5, 2.86, 11.39], "W84": [4.59, 2.46, 13.48], "W85": [8.31, 7.78, 6.08], "W86": [-2.25, 6.2, 13.25], "W87": [5.0, 8.59, 6.7], "W88": [11.7, 5.2, 9.12], "W89": [2.07, 1.21, 4.77], "W90": [1.4, 7.04, 6.38], "W91": [6.88, 0.36, 0.76], "W93": [4.7, 7.18, 10.12], "W94": [9.13, 7.7, 12.38], "W95": [9.37, -0.32, 12.9], "W97": [3.35, 1.11, 1.14], "W98": [1.46, 9.23, 3.3], "W99": [7.38, 4.55, 6.0], "W101": [2.19, 4.56, 8.78], "W102": [8.1, 5.97, 9.27], "W105": [0.17, 9.74, 8.57], "W107": [7.1, 0.33, 9.27], "Ti108": [5.92, 6.78, 4.37]}}, {"charge": "−1", "unpaired_electrons": 1, "carriers": "on or beside the defect", "formation_energy_in_r2scan_ev": 2.47, "correction_included_in_hse06_ev": 0.06, "bonds_of_the_added_Ti": "O at 1.83, O at 1.85, O at 1.86, O at 2.08, O at 2.10, O at 2.14 Å", "atoms_with_most_spin": [{"atom": "O26", "spin": 0.97, "from_the_added_atom_angstrom": 1.8, "bonds": "Ti at 1.83 Å"}], "other_minima": [{"uncorrected_energy_over_this_in_hse06_ev": 0.3, "unpaired_electrons": 1}, {"uncorrected_energy_over_this_in_hse06_ev": 0.75, "unpaired_electrons": 1, "carriers": "some trapped elsewhere in the film"}], "unpaired_electrons_tried_in_either_method": [1], "starts": {"HSE06": 4, "r²SCAN": 15}, "largest_force_ev_per_angstrom": 0.013, "relaxed_positions_of_atoms_that_moved_over_0.15_angstrom": {"O10": [-0.73, 13.09, 4.14], "O12": [3.11, 1.12, 6.13], "O15": [7.86, 7.06, 8.5], "O16": [6.83, 5.38, 4.41], "O17": [4.98, 8.72, 5.03], "O21": [5.96, 5.73, 10.11], "O25": [-3.62, 6.91, 9.9], "O26": [5.61, 7.73, 2.71], "O27": [7.22, 4.57, 8.04], "O34": [4.33, 5.79, 4.38], "O48": [0.57, 10.69, 3.43], "O52": [9.6, 8.55, 6.71], "O56": [5.87, 6.81, 6.44], "O59": [9.67, 8.23, 13.44], "O61": [8.17, 2.77, 13.08], "O71": [8.52, 5.92, 6.31], "O73": [8.13, 6.53, 11.17], "O76": [7.65, 7.88, 4.81], "O77": [8.03, 3.23, 5.68], "O78": [8.02, 3.99, 10.51], "W85": [8.1, 7.81, 6.61], "W87": [4.92, 8.44, 6.77], "W89": [2.3, 1.37, 4.65], "W99": [7.21, 4.63, 6.07], "W102": [7.66, 5.6, 9.53]}}, {"charge": "−2", "unpaired_electrons": 0, "lowest_of_the_charges_tried_at_fermi_levels": "above 2.07 eV and below 3.15 eV", "formation_energy_in_r2scan_ev": 3.49, "correction_included_in_hse06_ev": 0.22, "bonds_of_the_added_Ti": "O at 1.60, O at 1.97, O at 2.01, O at 2.06, O at 2.15, O at 2.53 Å", "unpaired_electrons_tried_in_either_method": [0, 2], "starts": {"HSE06": 2, "r²SCAN": 9}, "largest_force_ev_per_angstrom": 0.021, "relaxed_positions_of_atoms_that_moved_over_0.15_angstrom": {"O10": [-0.73, 13.1, 4.09], "O12": [3.12, 1.16, 6.1], "O16": [6.83, 5.34, 4.4], "O17": [4.96, 8.65, 5.06], "O26": [5.93, 7.51, 2.57], "O34": [4.32, 5.8, 4.31], "O48": [0.58, 10.71, 3.43], "O52": [9.59, 8.52, 6.73], "O59": [9.6, 8.2, 13.41], "O61": [8.19, 2.66, 13.11], "O75": [3.24, 9.92, 3.14], "O76": [7.67, 7.89, 4.83], "O77": [7.95, 3.22, 5.7], "W85": [8.08, 7.79, 6.58], "W89": [2.31, 1.39, 4.62], "W99": [7.15, 4.66, 6.03], "W102": [7.64, 5.56, 9.52], "Ti108": [5.99, 7.14, 4.12]}}, {"charge": "−3", "unpaired_electrons": 1, "carriers": "some trapped elsewhere in the film", "lowest_of_the_charges_tried_at_fermi_levels": "above 3.15 eV and below 3.59 eV", "formation_energy_in_r2scan_ev": 5.94, "correction_included_in_hse06_ev": 0.24, "bonds_of_the_added_Ti": "O at 1.60, O at 1.97, O at 2.00, O at 2.06, O at 2.15, O at 2.52 Å", "atoms_with_most_spin": [{"atom": "W97", "spin": 0.52, "from_the_added_atom_angstrom": 7.3, "bonds": "O at 1.82, O at 1.87, O at 1.92, O at 1.94, O at 2.02, O at 2.03 Å"}, {"atom": "W91", "spin": 0.14, "from_the_added_atom_angstrom": 6.2, "bonds": "O at 1.68, O at 1.86, O at 1.92, O at 1.95, O at 2.00, O at 2.27 Å"}], "unpaired_electrons_tried_in_either_method": [1], "starts": {"HSE06": 2, "r²SCAN": 7}, "largest_force_ev_per_angstrom": 0.036, "relaxed_positions_of_atoms_that_moved_over_0.15_angstrom": {"O10": [-0.71, 13.1, 4.13], "O12": [3.18, 1.14, 6.08], "O14": [5.78, 3.69, 13.86], "O16": [6.85, 5.36, 4.4], "O17": [4.97, 8.67, 5.05], "O26": [5.94, 7.52, 2.57], "O27": [7.19, 4.57, 8.07], "O34": [4.33, 5.8, 4.31], "O48": [0.57, 10.71, 3.43], "O52": [9.6, 8.55, 6.71], "O59": [9.58, 8.15, 13.47], "O61": [8.16, 2.76, 13.09], "O76": [7.67, 7.91, 4.82], "O77": [7.99, 3.23, 5.67], "O78": [8.02, 3.98, 10.54], "W85": [8.09, 7.81, 6.57], "W89": [2.32, 1.39, 4.62], "W99": [7.18, 4.67, 6.02], "W102": [7.64, 5.58, 9.5], "Ti108": [6.0, 7.15, 4.12]}}, {"charge": "−4", "unpaired_electrons": 2, "carriers": "some trapped elsewhere in the film", "lowest_of_the_charges_tried_at_fermi_levels": "above 3.59 eV", "formation_energy_in_r2scan_ev": 8.82, "correction_included_in_hse06_ev": 0.42, "bonds_of_the_added_Ti": "O at 1.60, O at 1.99, O at 2.01, O at 2.06, O at 2.09, O at 2.50 Å", "atoms_with_most_spin": [{"atom": "W101", "spin": 0.62, "from_the_added_atom_angstrom": 6.7, "bonds": "O at 1.68, O at 1.92, O at 2.00, O at 2.01, O at 2.09, O at 2.11 Å"}, {"atom": "W97", "spin": 0.51, "from_the_added_atom_angstrom": 7.3, "bonds": "O at 1.82, O at 1.88, O at 1.92, O at 1.95, O at 2.00, O at 2.03 Å"}, {"atom": "W91", "spin": 0.13, "from_the_added_atom_angstrom": 6.2, "bonds": "O at 1.68, O at 1.86, O at 1.92, O at 1.95, O at 2.00, O at 2.26 Å"}], "other_minima": [{"uncorrected_energy_over_this_in_hse06_ev": 0.23, "unpaired_electrons": 0}], "unpaired_electrons_tried_in_either_method": [0, 2], "starts": {"HSE06": 4, "r²SCAN": 11}, "largest_force_ev_per_angstrom": 0.023, "relaxed_positions_of_atoms_that_moved_over_0.15_angstrom": {"O10": [-0.77, 13.13, 4.08], "O12": [3.07, 1.15, 6.13], "O14": [5.78, 3.67, 13.9], "O15": [7.84, 7.08, 8.53], "O16": [6.87, 5.4, 4.33], "O17": [4.95, 8.71, 5.06], "O21": [5.93, 5.71, 10.08], "O26": [5.85, 7.56, 2.56], "O27": [7.23, 4.57, 8.02], "O48": [0.54, 10.74, 3.43], "O52": [9.57, 8.59, 6.67], "O59": [9.5, 8.15, 13.47], "O61": [8.17, 2.79, 13.08], "O71": [8.49, 5.96, 6.31], "O75": [3.22, 9.96, 3.12], "O76": [7.63, 7.96, 4.79], "O77": [8.02, 3.27, 5.59], "O78": [8.02, 4.0, 10.52], "W85": [8.06, 7.84, 6.53], "W89": [2.28, 1.42, 4.64], "W94": [9.42, 7.51, 11.88], "W99": [7.18, 4.69, 5.94], "W102": [7.64, 5.58, 9.45], "Ti108": [5.94, 7.17, 4.11]}}]}